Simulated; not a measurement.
{"step": "SiH2I2* → SiHI2* + H*", "covered_by": "(Cp)*, 6 in the cell, or 3.6 a nm²", "abbreviations": {"Cp": "cyclopentadienyl, C5H5"}, "face": "tetragonal MoSi₂(112)", "about": "Part of a network of reactions for the thermal atomic layer deposition of MoSi2 on itself. The slab was cut from the crystal at rev-vdW-DF2's lattice (a = 3.215, c = 7.867 Å), and is 8.3 Å thick, with its lowest 57% of atoms held and Si outermost. In rev-vdW-DF2 it had the lowest surface energy of 19 endings of 9 low-index faces that aren't polar, each in its smallest cell, at chemical potentials midway between those of the film's equilibria with its two neighbouring solids. In rev-vdW-DF2's tests of this slab with Cl, CO and an adatom, a finer k-mesh than the energies' moved an energy of adsorption by up to 0.02 eV (1.8%), a wider cell (where the site was the same) by 0.03 eV (2.3%), and more held layers by 0.09 eV (7.4%), where the percentages are of those energies' mean size. Its outer atoms shift off their symmetric places, in patterns that lie within 0.02 eV a cell of one another. The film is taken to be this form of the crystal, though it may grow in another, or be amorphous.", "method": "Plane-wave PAW DFT in our DFT code. rev-vdW-DF2 made the structures and vibrations, from starts that learned potentials proposed, and r²SCAN+rVV10, optB88-vdW and RPBE are single points on those structures. optB88-vdW is close kin to rev-vdW-DF2, so their agreement shows little. RPBE has no dispersion, so it binds large fragments too weakly, to the slab and to each other. A star marks what is adsorbed. Energies are electronic, with no zero-point energy unless they say so. PET-MAD ran with D3 dispersion. The slab is Mo32Si80, with its lowest 64 atoms held, in a cell of 1.65 nm² by 27.5 Å, with a dipole correction. Its k-mesh is 2×2 shifted for structures and 2×2 shifted for energies, which are extrapolated from a Gaussian smearing of 0.2 eV. Each energy had a search for lower electronic states. rev-vdW-DF2's also tested for a magnet, and the other methods have spin only where it found one. In a bond or a structure the slab's atoms are marked (s) and the layer's (l), and z is from the slab's highest atom under the layer alone. Atoms count as bonded within 1.22 times the sum of their covalent radii plus 0.1 Å, and hollows of different stacking aren't told apart. Wavenumbers are with the slab held still, so by the reduced mass the stretch of a bond to one of its atoms is too low, by up to about half where that atom is much the lighter. The layer is held still too, so the stretch of a heavy atom's bond to one of its light atoms can be several times too low. The layer's copies are spectators, and whatever the equation names is added to them. Every structure has that same count, which stay whole on the slab but are arranged anew, and its energy is taken against the layer alone, as its own search arranged it, which needn't be the lowest way. What is added can squeeze the spectators into the rest of a small cell, which can cost more than on a wide face at this coverage. Only a metal atom that is added, bare or in a complex, may bond to spectators, and not if one of its ligands is their like. Any other bond to one counts as another species, and so as another step. Whether such a layer would form, or last at a process's temperature, isn't tested here. Each reactant and product is at its lowest found, in a cell of its own with the whole layer. But SiH2I2* was sought by landing the free molecule, so a lower form may lie behind a barrier. A path may pass through such a form, and the values still count from the given one.", "the_layer_alone_in_rev-vdW-DF2": {"copies_by_their_bonds": {"C to 1 Si": 6}}, "search": "The learned potential PET-MAD began 18 scans and 40 guesses with the bonds half made, tried tops in 96 further arrangements of the spectators, and refined the lowest. DFT tried 3 of its lowest paths, and a lower one may exist. Moves between sites, of the spectators too, are taken to be faster than the step.", "known_errors": ["Against 15 barriers of small molecules on Ru, Rh, Ir and NiAl, derived from measurements (three are those of functionals that match molecular beams, one of them RPBE), the mean absolute error was 0.41 eV (46% of the mean size) in rev-vdW-DF2, 0.50 (55%) in r²SCAN+rVV10, 0.35 (39%) in optB88-vdW and 0.16 (18%) in RPBE. On average rev-vdW-DF2 put the 7 from the gas 0.56 eV (77%) too low, the 5 splittings on the surface 0.29 eV (31%) too low and the 3 recombinations 0.28 eV (22%) too high. In rev-vdW-DF2, 29 differences between them of over 0.2 eV (0.87 on average) were 58% off, and 86% had the right sign. So rev-vdW-DF2 missed our pass mark (0.2 eV and 25%, with differences under 50% off and 85% right in sign). RPBE met it. Trends between faces are barely tested. No measured case had a halogen, a precursor or a large ligand, or was on Mo or a silicide.", "That check is of clean faces. Among spectators only two values were checked, water's binding among O on Ru and CO's barrier to burning among O on Rh (with 0.44 of a layer, against the measured 0.5), and the mean absolute error was 0.18 eV (20% of the mean size) in rev-vdW-DF2, 0.33 (37%) in r²SCAN+rVV10, 0.18 (21%) in optB88-vdW and 0.27 (30%) in RPBE. These are too few for a pass.", "A lower arrangement may exist. A fragment that is no step's reactant has seldom had such a start.", "Of 161 random states and tops on covered faces, a search twice as long from another seed found one lower by over 0.1 eV for 29 (18%), by 1.12 eV at most, and only a higher one for 25. It found one for 1 of the 2 that had none.", "In 14 random cases with no spin in the narrower cells, VASP's r²SCAN+rVV10 gave the saddles' heights over their two ends within 0.008 eV of this program's on average (1.0% of their mean size), and 0.04 eV at worst."], "outcome": "The top is a saddle that was converged on DFT's forces, with a negative curvature along its mode. DFT relaxations from its two sides gave the structures before and after it. Those could stop at 0.05 eV/Å, so either may be a shelf and no true minimum.", "top_above_the_reactants_eV": {"covered": {"rev-vdW-DF2": 1.32, "r²SCAN+rVV10": 1.47, "optB88-vdW": 1.31, "RPBE": 2.06, "range": "0.75 eV, 49% of their mean size (0.16 eV without RPBE)"}, "clean": {"rev-vdW-DF2": 0.23, "r²SCAN+rVV10": 0.29, "optB88-vdW": 0.26, "RPBE": 0.32}}, "top_above_the_free_molecule_eV": {"covered": {"rev-vdW-DF2": 0.91, "r²SCAN+rVV10": 1.04, "optB88-vdW": 0.75, "RPBE": 2.32, "range": "1.57 eV, 125% of their mean size (0.29 eV without RPBE)", "signs": "agree"}, "clean": {"rev-vdW-DF2": -0.41, "r²SCAN+rVV10": -0.35, "optB88-vdW": -0.45, "RPBE": 0.49}}, "top_above_the_products_eV": {"covered": {"rev-vdW-DF2": 1.16, "r²SCAN+rVV10": 1.36, "optB88-vdW": 1.11, "RPBE": 0.94, "range": "0.42 eV, 37% of their mean size (0.25 eV without RPBE)"}, "clean": {"rev-vdW-DF2": 1.45, "r²SCAN+rVV10": 1.66, "optB88-vdW": 1.49, "RPBE": 1.51}}, "reaction_energy_eV": {"covered": {"rev-vdW-DF2": 0.15, "r²SCAN+rVV10": 0.11, "optB88-vdW": 0.21, "RPBE": 1.12, "range": "1.01 eV, 254% of their mean size (0.10 eV without RPBE)", "signs": "agree"}, "clean": {"rev-vdW-DF2": -1.22, "r²SCAN+rVV10": -1.36, "optB88-vdW": -1.23, "RPBE": -1.18}}, "rise_of_the_top_from_the_clean_face_eV": {"rev-vdW-DF2": 1.31, "r²SCAN+rVV10": 1.39, "optB88-vdW": 1.2, "RPBE": 1.83, "range": "0.63 eV, 44% of their mean size (0.19 eV without RPBE)", "signs": "agree"}, "rates": {"about": "By transition-state theory, at kT/h over the highest in free energy of the top and the two sides, with no tunnelling, diffusion or count of equivalent paths. Where two fragments meet, a constant is per site, and is to be multiplied by both coverages. The adsorbate's atoms vibrate harmonically on a rigid slab, with imaginary modes and those under 50 cm⁻¹ raised to that, which understates the entropy of what is loosely bound. They leave out the layer's own vibrations and the entropy of its arrangements.", "°C": [200, 300, 400], "forward": {"rev-vdW-DF2_zero_point_change_to_the_top_eV": -0.12, "rev-vdW-DF2_prefactor_over_the_top_at_300_°C_per_s": "1.2e+12", "log10_rate_constant_per_s": {"rev-vdW-DF2": [-0.7, 1.6, 3.2], "r²SCAN+rVV10": [-2.3, 0.2, 2.0], "optB88-vdW": [-0.6, 1.6, 3.2], "RPBE": [-8.6, -5.0, -2.4], "range": [8.0, 6.6, 5.6], "range_without_RPBE": [1.7, 1.4, 1.2]}}, "backward": {"rev-vdW-DF2_zero_point_change_to_the_top_eV": -0.07, "rev-vdW-DF2_prefactor_over_the_top_at_300_°C_per_s": "5.5e+12", "log10_rate_constant_per_s": {"rev-vdW-DF2": [1.1, 3.1, 4.6], "r²SCAN+rVV10": [-1.0, 1.4, 3.1], "optB88-vdW": [1.7, 3.6, 5.0], "RPBE": [3.4, 5.1, 6.2], "range": [4.4, 3.7, 3.1], "range_without_RPBE": [2.7, 2.2, 1.9]}}, "from_the_gas": {"about": "Of an ideal gas that is trapped at every collision, and then either leaves or takes this step, on 15 sites a nm². It assumes a free way to where the path begins, which may be a ready hole in the layer, so the real chance may be orders of magnitude lower.", "collisions_per_site_and_s_at_10_Pa": [4800.0, 4400.0, 4000.0], "log10_chance_per_collision_if_the_way_in_is_free": {"rev-vdW-DF2": [-13.7, -11.9, -10.7], "r²SCAN+rVV10": [-15.1, -13.1, -11.7], "optB88-vdW": [-12.0, -10.6, -9.6], "RPBE": [-28.7, -24.4, -21.3], "range": [16.7, 13.8, 11.7], "range_without_RPBE": [3.1, 2.5, 2.1]}}}, "in_rev-vdW-DF2": {"apart": {"SiH2I2*": "it lies clear of the slab", "H*": "H to 1 Mo", "SiHI2*": "I to 1 Si; Si to 1 Si"}, "along_the_path": {"before": {"eV_against_the_top_on_the_structures_mesh": -0.58, "parting_Si2–H4_Å": 1.48, "bonded": "no bond to the slab"}, "top": {"eV_against_the_top_on_the_structures_mesh": 0.0, "parting_Si2–H4_Å": 1.88, "bonded": "I to 1 Si; H to 1 Si"}, "after": {"eV_against_the_top_on_the_structures_mesh": -0.08, "parting_Si2–H4_Å": 2.51, "bonded": "I to 1 Si; H to 1 Si"}}, "at_the_top": {"bonds_to_the_slab_Å": {"I1–Si(s)": [2.77], "H4–Si(s)": [1.7]}, "own_bonds_Å": {"I1–Si2": 2.63, "Si2–H3": 1.53, "Si2–H4": 1.88, "Si2–I5": 2.54}, "bader_charge_e": -0.49, "bader_charges_e": {"I1": -0.32, "Si2": 1.27, "H3": -0.62, "H4": -0.42, "I5": -0.4}, "work_function_eV": {"the_layer_alone": 4.54, "with_it": 4.71}, "wavenumbers_cm-1": "129i 29 42 46 67 72 97 231 294 437 614 692 720 930 1914", "to_the_nearest_spectators_Å": ["H3–H(l) 2.08", "H4–H(l) 2.56", "I1–H(l) 3.23"], "structure_Å": "I1 0.00 0.00 2.58; Si2 2.49 0.83 2.74; H3 2.88 -0.11 1.60; H4 2.70 2.29 1.57; I5 3.16 -0.42 4.85; Si(s) -0.41 -0.45 -0.13; Si(s) 2.87 2.68 -0.08; H(l) 2.92 -2.16 1.96; H(l) 4.55 3.97 2.10; H(l) 0.13 2.99 3.78"}}, "notes": ["Some of the clean face's values are from a cell of another width.", "In RPBE the reactant lies above the free molecule at this structure, so barriers and rates from that state mean little there."], "doubts": ["Some of these results are doubtful; see the notes after them."], "notes_on_the_results": {"doubts": ["In rev-vdW-DF2 1 of 5 starts of SiHI2* on the clean face didn't stay as they were. The lowest of those became SiHI* + I*, 0.23 eV below the given state, which may be short-lived.", "In rev-vdW-DF2 the minimum just after the top is shallow, and lies about 1.09 eV above the products' own states. The way on from there wasn't followed, so the barrier may be too low."]}, "run_times": ["a search for a fragment's layers with the learned potential PET-MAD (212 atoms): 7,600 s on 16 vCPUs (AMD EPYC).", "anneals by molecular dynamics, and relaxations with a learned potential, and not DFT (172 atoms): 122 s on one shared H100.", "relaxations with a learned potential, and not DFT (172 atoms): 3 s on one shared H100.", "rev-vdW-DF2 relaxation of a slab in our DFT code, 5 runs (172 atoms): 415 to 709 s each on 16 vCPUs (AMD EPYC, Intel Xeon).", "rev-vdW-DF2 single point on a slab in our DFT code, with a search for lower electronic states, 3 runs (172 to 177 atoms): 104 to 389 s each on 16 vCPUs (AMD EPYC, Intel Xeon).", "a search for a fragment's poses with the learned potential PET-MAD (117 atoms): 452 s on 16 vCPUs (AMD EPYC).", "a search for a step's saddles with the learned potential PET-MAD, 2 runs (117 to 177 atoms): 1,892 to 3,959 s each on 16 vCPUs (AMD EPYC).", "a search for a fragment's poses among spectators with the learned potential PET-MAD (177 atoms): 993 s on 16 vCPUs (Intel Xeon).", "rev-vdW-DF2 search for a saddle and its ends in our DFT code, with the learned potential PET-MAD choosing the steps (177 atoms): 3,106 s on 16 vCPUs (Intel Xeon).", "r²SCAN+rVV10 single point on a slab in our DFT code, with a search for lower electronic states, 2 runs (172 to 177 atoms): 121 to 201 s each on 16 vCPUs (AMD EPYC).", "optB88-vdW single point on a slab in our DFT code, with a search for lower electronic states, 2 runs (172 to 177 atoms): 65 to 68 s each on 16 vCPUs (AMD EPYC, Intel Xeon).", "RPBE single point on a slab in our DFT code, with a search for lower electronic states, 2 runs (172 to 177 atoms): 59 to 90 s each on 16 vCPUs (AMD EPYC, Intel Xeon).", "rev-vdW-DF2 force constants of an adsorbate by finite differences in our DFT code (177 atoms): 781 s on 16 vCPUs (AMD EPYC)."]}